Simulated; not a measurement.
{"formula": "Ba2MgS3", "space_group": "Pnma", "property": "electronic permittivity and Born charges", "method": {"name": "HSE06 perturbation theory, with the ions held, on the structure from r²SCAN+rVV10", "program": "dft", "known_error": "In our tests of HSE06 on 19 crystals without moments, the electronic permittivity was typically 2% from the measured one, and at worst 35% too low."}, "notes": ["Those differ slightly, which adds to the error of any difference between the runs, and can by itself fail a check.", "The indices and the reflectance, at normal incidence, hold well below the gap and above the vibrations, and the polarisability is by Clausius and Mossotti's relation. A single permittivity is a mean over directions, and the single index and the reflectance follow from the mean electronic permittivity. The principal indices are listed lowest first, and the birefringence is their spread.", "Tensors have x along a and y in the plane of a and b, and a Born tensor is that of the atom at its site's listed position, with a row for each direction of the field. An element's sites are numbered in the structure's order.", "The structure's stability wasn't tested in HSE06.", "The remaining notes are on the crystal's structure and ground state.", "The gap in r²SCAN+rVV10 is typically 20 to 30% too narrow, by our tests."], "caution": "Some of these results are doubtful; see the notes after them.", "structure": {"cell": {"a": 8.872, "b": 4.317, "c": 17.153}, "sites": [["Ba", "4c", 0.0823, 0.25, 0.2136], ["Ba", "4c", 0.2335, 0.25, 0.9547], ["Mg", "4c", 0.1233, 0.25, 0.6306], ["S", "4c", 0.0043, 0.25, 0.4011], ["S", "4c", 0.1785, 0.25, 0.7705], ["S", "4c", 0.3722, 0.25, 0.5722]], "relaxed_in": "r²SCAN+rVV10", "starting_structure": "a calculated one from the Open Quantum Materials Database"}, "values": {"electronic_permittivity": 4.45, "refractive_index": 2.11, "principal_refractive_indices": [2.109, 2.109, 2.111], "birefringence": 0.002, "reflectance_below_the_gap": 0.127, "electronic_polarisability_Å3_per_formula_unit": 21.0, "electronic_permittivity_tensor": [[4.45, 0, 0], [0, 4.45, 0], [0, 0, 4.46]], "born_charges_e": [{"site": "Ba1", "mean": 2.55, "tensor": [[2.52, 0, -0.23], [0, 2.81, 0], [-0.27, 0, 2.32]]}, {"site": "Ba2", "mean": 2.6, "tensor": [[2.69, 0, 0.01], [0, 2.31, 0], [-0.1, 0, 2.81]]}, {"site": "Mg", "mean": 1.89, "tensor": [[1.77, 0, -0.01], [0, 2.05, 0], [0, 0, 1.84]]}, {"site": "S1", "mean": -2.3, "tensor": [[-2.2, 0, -0.06], [0, -2.62, 0], [-0.14, 0, -2.09]]}, {"site": "S2", "mean": -2.4, "tensor": [[-2.39, 0, 0.07], [0, -2.31, 0], [0.01, 0, -2.49]]}, {"site": "S3", "mean": -2.34, "tensor": [[-2.39, 0, 0.02], [0, -2.23, 0], [-0.02, 0, -2.38]]}]}, "ground_state": {"method": "r²SCAN+rVV10", "program": "dft", "energy_above_hull_meV_per_atom": 0, "magnetic_order": "none"}, "notes_on_the_results": {"notes": ["The field's k-mesh was a little too coarse. So HSE06's response is corrected by two thirds of the change that r²SCAN shows from that mesh to a converged one, since HSE06's electronic permittivity changed by about that share in our tests. Uncorrected, the mean electronic permittivity is 4.41.", "The remaining notes are on the crystal's structure and ground state.", "An estimate puts this formula's other structure higher. It rests on a stored DFT result in the DFT code's r²SCAN, shifted by a fit to the scale of the DFT code's r²SCAN+rVV10. Only the shift depends on a structure that a learned potential relaxed."]}, "run_times": {"this_property": ["HSE06 single point (24 atoms, 8 k-points): 14 s on 16 vCPUs (AMD EPYC).", "HSE06 DFPT permittivity and Born charges with their ground state (24 atoms, 8 k-points): 11 min on 32 vCPUs (Intel Xeon).", "r²SCAN DFPT permittivity and Born charges with their ground state (24 atoms, 8 k-points): 1.8 min on 16 vCPUs (Intel Xeon).", "r²SCAN DFPT permittivity and Born charges with their ground state (24 atoms, 30 k-points, further k-points of its own for the field's response): 38 s on 16 vCPUs (AMD EPYC).", "Together these used 6.7 vCPU-hours."]}}